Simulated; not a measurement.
{"material": "amorphous Nb₅₁Ti₄₉ oxide", "nominal_atomic_percent": {"Nb": 15.67, "O": 69.28, "Ti": 15.05}, "how_its_cells_were_made": "The learned potential PET-MAD-S 1.6 cooled 6 melts of about 102 atoms (starting temperature 3200 to 3800 K) at 71 to 83 K/ps, with its pressure corrected to DFT's, to 45% of their starting temperature, and then to 300 K in a few ps. VASP, in r²SCAN+rVV10 without spin, then relaxed each glass's atoms and volume at 0 K. Springs kept the hot anions from pairing. So fast a quench leaves more disorder than a real glass has, and the composition may really crystallise or unmix.", "cell": "Number 6 of 6. One cell's values scatter about the glass's.", "atoms_in_the_cell": {"Nb": 16, "O": 72, "Ti": 16}, "structure": {"method": "A learned potential's quench, last relaxed in r²SCAN+rVV10 by our DFT code.", "cubic_cell_side_angstrom": 10.877, "positions_angstrom": {"Nb": [[1.47, 5.8, 1.62], [0.1, 8.52, 5.33], [4.58, 5.21, 3.95], [6.3, 0.4, 6.67], [0.3, 10.03, 8.24], [6.88, 8.16, 0.24], [10.04, 0.46, 0.59], [9.02, 6.0, 10.22], [1.42, 6.69, 8.71], [0.74, 3.28, 9.56], [6.66, 1.2, 10.06], [0.5, 2.23, 6.4], [8.49, 3.67, 8.17], [7.96, 5.16, 2.2], [1.89, 10.71, 2.93], [10.73, 3.0, 3.45]], "O": [[1.35, 4.14, 0.64], [0.04, 1.97, 10.81], [0.89, 4.87, 3.17], [3.26, 0.81, 1.48], [9.29, 4.12, 3.17], [7.35, 7.06, 6.61], [1.01, 10.43, 0.99], [8.18, 0.85, 0.36], [3.5, 9.03, 0.09], [4.88, 5.71, 7.52], [0.94, 8.56, 9.62], [3.83, 3.31, 3.67], [4.64, 0.75, 9.94], [5.8, 4.67, 5.15], [6.36, 9.93, 10.86], [0.42, 3.92, 5.31], [6.77, 9.91, 5.75], [0.69, 10.12, 4.17], [9.8, 4.17, 9.84], [8.43, 4.31, 6.14], [0.67, 7.47, 1.39], [5.95, 1.26, 1.23], [2.97, 5.37, 5.01], [8.49, 7.89, 10.21], [5.39, 1.88, 5.58], [4.28, 0.17, 7.28], [7.83, 6.15, 3.81], [10.36, 8.68, 7.24], [2.51, 2.29, 10.25], [7.79, 1.65, 6.34], [5.77, 7.74, 9.29], [5.06, 9.63, 2.36], [1.67, 4.82, 8.96], [4.84, 7.16, 3.91], [3.15, 6.17, 2.28], [6.77, 0.13, 8.52], [2.2, 10.56, 8.63], [3.99, 2.86, 8.02], [7.5, 8.2, 2.01], [5.83, 5.05, 2.38], [10.73, 0.5, 7.02], [1.34, 1.97, 2.64], [6.55, 3.52, 7.53], [2.26, 2.06, 5.84], [10.46, 6.52, 9.09], [9.32, 8.87, 4.53], [10.09, 10.56, 9.69], [4.11, 3.54, 1.15], [7.51, 0.14, 3.18], [9.58, 1.77, 2.22], [10.36, 1.75, 4.78], [3.31, 0.34, 4.04], [1.76, 9.29, 6.43], [9.59, 9.91, 1.86], [7.8, 5.3, 8.87], [1.22, 7.41, 4.33], [7.45, 3.52, 1.28], [7.21, 5.92, 0.43], [5.93, 3.07, 10.04], [2.37, 6.65, 10.63], [1.42, 6.46, 6.88], [3.16, 7.81, 8.55], [10.38, 3.29, 7.73], [8.13, 2.18, 9.13], [9.56, 5.75, 1.17], [5.13, 7.35, 0.92], [10.14, 6.57, 5.55], [4.67, 8.45, 6.58], [7.2, 2.74, 3.75], [4.77, 5.33, 10.1], [2.54, 8.99, 2.5], [1.48, 2.1, 8.21]], "Ti": [[8.37, 9.46, 3.06], [2.63, 2.58, 1.15], [4.75, 10.74, 0.95], [4.23, 8.02, 2.48], [3.74, 1.95, 4.78], [6.98, 3.08, 5.5], [3.29, 9.37, 7.33], [3.31, 1.28, 8.71], [8.41, 6.09, 5.53], [5.63, 4.35, 0.57], [5.74, 7.27, 7.43], [1.22, 5.69, 5.14], [7.62, 1.73, 2.28], [5.13, 4.15, 8.49], [4.1, 7.26, 10.17], [1.67, 8.75, 0.43]]}}, "density": {"method": "The volume that VASP's r²SCAN+rVV10 gave after the learned potential's quench.", "known_error": "It was 4% from the measured density (root mean square) in 45 oxide glasses and dense films.", "g_per_cm3": 4.39}, "thermal_conductivity": {"method": "Calculated by the harmonic theory of Allen and Feldman, in r²SCAN+rVV10 without spin, by our plane-wave PAW DFT code. That relaxed the cell's atoms again at its volume, to 0.003 eV/Å, and found its force constants by perturbation theory, at 500 eV and Γ. They were interpolated to 4×4×4 wavevectors, with the long-ranged forces of the Born charges. A mode's diffusivity sums its couplings to the others by the heat flux, and we gave that sum's delta function a Gaussian's standard deviation of 1.1 meV, which is four spacings of the lower half of the modes. The modes have Bose–Einstein statistics, and the structure is frozen at every temperature. Anharmonicity, the long free paths of sound waves, any electrons' heat and a film's interfaces are left out.", "known_error": "It usually reads low, and it failed its check on films. For about 55 bulk oxide glasses at room temperature, it gave a median 0.8 of the measured value, and 0.65 to 1.1 for eight in ten. About a quarter of those were measured as diffusivities, which we multiplied by our own heat capacities. For 19 oxide and nitride films the median was 0.8 too, but that range was 0.5 to 1.6, and it predicted the changes between one laboratory's films no better than assuming none. In–Zn and In–Ga–Zn oxides read 0.45 to 0.75, and no oxide of Hf or Zr could be checked. Other temperatures are nearly unchecked, and the cold values can be much lower still, as Si₃N₄'s was at 100 K.", "at_300_k_w_per_m_k": 0.997, "along_x_y_and_z_at_300_k_w_per_m_k": [0.977, 1.01, 1.0], "by_temperature_w_per_m_k": {"100 K": 0.471, "150 K": 0.672, "200 K": 0.817, "250 K": 0.921, "300 K": 0.997, "400 K": 1.09, "500 K": 1.15, "600 K": 1.19}}, "dielectric_response": {"method": "Perturbation theory in r²SCAN+rVV10 by our DFT code, on a shifted 2×2×2 mesh, with the ions' part from the harmonic modes at Γ. One soft mode can dominate that part in a cell.", "known_error": "These weren't themselves checked against measurements. In 356 oxide cells both constants were a median 2% above those of a method in VASP, whose static constant erred by about 25% against measured oxides. That one was 1.6 to 1.8 times too high for five of nine films with much La or Zr, and only 0.4 to 0.6 of the four highest measured constants, those of Nb₂O₅, SrTa₂O₆, LaLuO₃ and a bismuth borate.", "electronic_dielectric_constant": 5.29, "static_dielectric_constant": 32.4, "mean_born_charges_e": {"Nb": 6.62, "O": -2.65, "Ti": 5.31}}, "run_times": ["r²SCAN+rVV10 relaxation, perturbation theory with a field and Allen–Feldman sums in our DFT code (104 atoms): 580 s on 16 vCPUs (AMD EPYC)."]}